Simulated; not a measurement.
{"formula": "C14H14N4O2", "space_group": "P-1", "property": "Bader charges", "method": {"name": "r²SCAN+rVV10, with Bader's analysis of the density", "program": "our DFT code", "known_error": "In our tests on over 100 crystals, our DFT code's and VASP's mean charges of an element differed by 0.01 e in the median, and by about 0.3 e at most, in perchlorates, where our DFT code's match a calculation with all the electrons."}, "notes": ["Sites are numbered by element in the order of the structure's list, and are given only where an element's atoms differ by 0.05 e or more.", "A Bader charge is not an oxidation state: in a salt it's usually smaller, and in an alloy it also counts how the atoms share the space.", "Our own script averages the atoms' charges, and gives any maximum of the density on a bond between two like atoms of a non-metal or metalloid to those atoms.", "The remaining notes are on the crystal's structure and ground state.", "In a crystal of molecules, the gap in r²SCAN+rVV10 was typically 35 to 45% narrower than by G₀W₀ in our tests."], "values": {"mean_charges_e": {"C": 0.4, "H": 0.08, "O": -1.23, "N": -1.04}, "charges_of_unlike_sites_e": {"C1": 1.91, "C2": 0.97, "C3": 0.31, "C4": 0.01, "C5": 0.34, "C6": 0.29, "C7": 1.42, "C8": 0.55, "C9": -0.03, "C10": -0.02, "C11": -0.04, "C12": -0.05, "C13": -0.03, "C14": -0.05, "H1": 0.08, "H2": 0.09, "H3": 0.07, "H4": 0.07, "H5": 0.07, "H6": 0.08, "H7": 0.09, "H8": 0.09, "H9": 0.08, "H10": 0.15, "H11": 0.04, "H12": 0.05, "H13": 0.06, "H14": 0.03, "N1": -0.89, "N2": -1.29, "N3": -1.24, "N4": -0.74}, "mean_basin_volumes_Å3": {"C": 9.1, "H": 6.3, "O": 18.0, "N": 11.4}}, "structure": {"cell": {"a": 7.417, "b": 8.366, "c": 10.106, "alpha": 76.84, "beta": 89.38, "gamma": 81.74}, "sites": [["C", "2i", -0.0017, 0.172, 0.1326], ["C", "2i", 0.04, 0.3233, 0.9077], ["C", "2i", 0.1046, 0.6533, 0.3248], ["C", "2i", 0.1845, 0.391, 0.9493], ["C", "2i", 0.1896, 0.1944, 0.3184], ["C", "2i", 0.2221, 0.8352, 0.0435], ["C", "2i", 0.2392, 0.3568, 0.0891], ["C", "2i", 0.241, 0.4934, 0.8302], ["C", "2i", 0.2901, 0.9181, 0.4772], ["C", "2i", 0.3119, 0.0303, 0.3552], ["C", "2i", 0.4044, 0.7671, 0.5117], ["C", "2i", 0.4524, 0.991, 0.2701], ["C", "2i", 0.4336, 0.1597, 0.6956], ["C", "2i", 0.4584, 0.2732, 0.5751], ["H", "2i", 0.0834, 0.5732, 0.4229], ["H", "2i", 0.0712, 0.7824, 0.3313], ["H", "2i", 0.0646, 0.1916, 0.3758], ["H", "2i", 0.1848, 0.949, 0.5464], ["H", "2i", 0.2009, 0.8828, 0.1346], ["H", "2i", 0.2463, 0.6273, 0.2971], ["H", "2i", 0.2597, 0.2924, 0.3388], ["H", "2i", 0.2547, 0.9327, 0.9598], ["H", "2i", 0.3325, 0.7306, 0.0615], ["H", "2i", 0.3515, 0.5663, 0.8202], ["H", "2i", 0.3243, 0.1875, 0.7624], ["H", "2i", 0.3854, 0.6803, 0.6063], ["H", "2i", 0.3705, 0.3916, 0.5498], ["H", "2i", 0.4742, 0.0799, 0.177], ["O", "2i", 0.0768, 0.9276, 0.7859], ["O", "2i", 0.3583, 0.4165, 0.1366], ["N", "2i", 0.0164, 0.3841, 0.7726], ["N", "2i", 0.0547, 0.7822, 0.0043], ["N", "2i", 0.1405, 0.2433, 0.1732], ["N", "2i", 0.1408, 0.489, 0.7243]], "relaxed_in": "r²SCAN+rVV10", "starting_structure": "a measured one from the Crystallography Open Database"}, "ground_state": {"method": "r²SCAN+rVV10", "program": "our DFT code", "energy_above_hull_meV_per_atom": 200, "magnetic_order": "none"}, "notes_on_the_results": {"notes": ["The remaining notes are on the crystal's structure and ground state.", "Its volume ends 7% smaller and its cell's b ends 6% shorter than in the measured structure from which it began. The calculation leaves out thermal and zero-point expansion."]}, "run_times": {"this_property": ["Our DFT code, r²SCAN+rVV10 single point with Bader charges (68 atoms, 72 k-points): 72 s on 16 vCPUs (Intel Xeon)."]}}